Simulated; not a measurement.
{"formula": "PrOBr", "space_group": "P4/nmm", "property": "infrared spectrum", "method": {"name": "r²SCAN, from the harmonic vibrations at Γ and the Born charges", "program": "our DFT code", "known_error": "In our tests of r²SCAN on 200 measured infrared and Raman lines of 41 crystals, half of the frequencies were within 1.6% and nine in ten within 7%, soft ones worst, but no intensity was compared with a measurement; none of those tests used our PAW files with 4f in the core."}, "notes": ["By symmetry, the optical modes are 2A1g + B1g + 3Eg, seen in Raman spectra alone; and 2A2u + 2Eu, seen in infrared spectra alone.", "Only a few kinds of bond are examined in naming a mode's motion, so it may also stretch others.", "The lines are at their harmonic, transverse frequencies. Stability away from Γ wasn't calculated. Intensities are areas, averaged over directions and for a mole of the formula as it's written. A relative one has the largest as 100, and is null where symmetry forbids the line. Brackets give the direction of the field that is absorbed. Only the main shares of the kinetic energy are given.", "The remaining notes are on the crystal's structure and ground state.", "Pr is calculated as trivalent, with its 4f electrons held in the core, so their moment and levels are left out. Its PAW file is pslibrary's, regenerated with an added f projector that was set by agreement with VASP.", "Pr's filled 4f level can really lie above the anions' bands, and narrow the gap greatly.", "The gap in r²SCAN is usually too narrow, unless a real 4f level lies inside it."], "caution": "The crystal's structure or ground state is in some doubt; see the notes after the results.", "values": {"infrared_active_lines": 4, "strongest_line_cm-1": 340, "its_intensity_km_per_mol": 1268, "total_intensity_km_per_mol": 1766, "highest_polar_longitudinal_frequency_cm-1": 543, "lines": [{"frequency_cm-1": 87, "symmetry": "Eu (⊥ c)", "relative_intensity": 8, "raman_active": false, "kinetic_energy": "Br 66%, Pr 32%"}, {"frequency_cm-1": 100, "symmetry": "Eg", "relative_intensity": null, "raman_active": true, "kinetic_energy": "Br 86%"}, {"frequency_cm-1": 101, "symmetry": "A2u (∥ c)", "relative_intensity": 4, "raman_active": false, "kinetic_energy": "Br 65%, Pr 34%"}, {"frequency_cm-1": 119, "symmetry": "A1g", "relative_intensity": null, "raman_active": true, "kinetic_energy": "Br 90%"}, {"frequency_cm-1": 127, "symmetry": "Eg", "relative_intensity": null, "raman_active": true, "kinetic_energy": "Pr 86%"}, {"frequency_cm-1": 191, "symmetry": "A1g", "relative_intensity": null, "raman_active": true, "kinetic_energy": "Pr 90%"}, {"frequency_cm-1": 340, "symmetry": "Eu (⊥ c)", "relative_intensity": 100, "raman_active": false, "kinetic_energy": "O 91%", "motion": "stretches Pr–O"}, {"frequency_cm-1": 358, "symmetry": "B1g", "relative_intensity": null, "raman_active": true, "kinetic_energy": "O 100%", "motion": "stretches Pr–O"}, {"frequency_cm-1": 469, "symmetry": "Eg", "relative_intensity": null, "raman_active": true, "kinetic_energy": "O 100%", "motion": "stretches Pr–O"}, {"frequency_cm-1": 477, "symmetry": "A2u (∥ c)", "relative_intensity": 26, "raman_active": false, "kinetic_energy": "O 93%", "motion": "stretches Pr–O"}]}, "structure": {"origin_choice": 2, "cell": {"a": 4.088, "c": 7.762}, "sites": [["Pr", "2c", 0.25, 0.25, 0.1546], ["O", "2a", 0.75, 0.25, 0], ["Br", "2c", 0.25, 0.25, 0.6455]], "relaxed_in": "r²SCAN", "starting_structure": "a measured one from the Crystallography Open Database"}, "ground_state": {"method": "r²SCAN", "program": "our DFT code", "energy_above_hull_meV_per_atom": 0, "magnetic_order_without_4f_moments": "none"}, "notes_on_the_results": {"notes": ["The Born charges, as means over directions and each element's atoms, are 4.05 for Pr, −2.70 for O and −1.35 for Br.", "The remaining notes are on the crystal's structure and ground state.", "Its volume ends 5% larger than in the measured structure from which it began, which is beyond the usual error."]}, "run_times": {"this_property": ["Our DFT code, r²SCAN DFPT Γ-point phonons, permittivity and Born charges with their ground state (6 atoms, 64 k-points, 64-point k-mesh for the field's response in a reduced basis, 448-point k-mesh for the sum of the electric susceptibility): 2.1 min on 4 vCPUs (Intel Xeon)."]}}